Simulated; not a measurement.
{"formula": "Cs3PmSb2O6", "space_group": "P-3m1", "property": "Mössbauer parameters", "of": {"nucleus": "121Sb"}, "method": {"name": "r²SCAN", "program": "our DFT code", "known_error": "In our tests its isomer shifts missed 16 measured ones by 0.5 mm/s on average, and its quadrupole couplings missed 83 measured ones of various elements, three of them Sb's, by 10% in the median."}, "notes": ["The parameters are for atoms at rest. Velocities are for the γ ray of 37.13 keV. The coupling is eQVzz, for the ground level's tabulated quadrupole moment Q of −543 mb (Stone, IAEA, INDC(NDS)-0833, 2021).", "The isomer shift is against InSb, from the density at the nucleus by a straight line that is fitted to the measured shifts of 16 sites. In our tests that line put InSb itself at +0.47 mm/s, and not at zero. How well it ranks similar crystals hasn't been tested. Any hyperfine field from the 4f moments of Pm is left out.", "Spin–orbit coupling is left out, which can move the gradients at and beside Sb. In our tests it moved some heavy elements' by next to nothing, and Bi's in Bi₂Se₃ by over half.", "The remaining notes are on the crystal's structure and ground state.", "Pm is calculated as trivalent, with its 4f electrons held in the core, so their moment and levels are left out. Its PAW file is pslibrary's, regenerated with an added f projector that was set by agreement with VASP.", "The gap in r²SCAN is usually too narrow, but the 4f levels that are left out, above all Pr's and Tb's, can really lie inside a wide gap, and make the real one narrower still.", "The ground state's values with spin–orbit coupling are our DFT code's without it, plus the changes that VASP finds in r²SCAN, since our DFT code can't add it with our PAW files that hold 4f electrons in the core."], "values": {"sites": {"Sb": {"isomer_shift_mm_per_s": 0.54, "quadrupole_coupling_mm_per_s": 12.78, "Vzz_1e21_V_per_m2": -29.1, "asymmetry": 0, "Vzz_axis": "along c"}}}, "structure": {"cell": {"a": 6.336, "c": 7.925}, "sites": [["Cs", "1a", 0, 0, 0], ["Cs", "2d", "1/3", "2/3", 0.329], ["Pm", "1b", 0, 0, 0.5], ["Sb", "2d", "1/3", "2/3", 0.7857], ["O", "6i", 0.1764, 0.8236, 0.6724]], "relaxed_in": "r²SCAN", "starting_structure": "a calculated one from the Alexandria database"}, "ground_state": {"method": "r²SCAN", "program": "our DFT code", "energy_above_hull_meV_per_atom": 0, "magnetic_order_without_4f_moments": "none"}, "notes_on_the_results": {"notes": ["By Löwdin's projections, Sb's valence shell holds 1.44 s and 2.12 p electrons, of which the p orbital along the axis of Vzz holds 0.97 electrons, and the two across it 0.58 each on average. These counts move charge from anions to cations, so they compare only between sites with like neighbours, and to about 0.03 electron. In our tests such counts followed large changes of a gradient, but not always those of about 10%. In a few test crystals an s electron was worth about −19 mm/s of shift, and a p electron +1."]}, "run_times": {"this_property": ["Our DFT code, r²SCAN single point with electric field gradients (12 atoms, 144 k-points): 17 s on 4 vCPUs (Intel Xeon).", "Our DFT code, r²SCAN single point (12 atoms, 144 k-points): 25 s on 4 vCPUs (Intel Xeon).", "Together these used 2.8 vCPU-minutes."]}}